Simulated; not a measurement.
{"formula": "Y2Pt4AgGe3", "space_group": "P-4m2", "property": "plasma frequency and Fermi velocity", "method": {"name": "r²SCAN", "program": "The DFT code and BoltzTraP2 26.3.1", "known_error": "In our tests on 28 metals, its plasma frequencies missed the measured ones by 13% in the median and were mostly too high, most of all in the magnets Fe and FeSn, at 1.7 and 2.6 times the measured."}, "notes": ["BoltzTraP2 interpolated the bands from 693 irreducible k-points. The sums over the Fermi surface are at 300 K, without spin–orbit coupling. The plasma frequency is Drude's, unscreened. All electrons are taken to have one mean free path λ, which isn't calculated. Correlations that make electrons heavier are left out."], "values": {"plasma_frequency_eV": 3.83, "rms_fermi_velocity_1e5_m_per_s": 3.7, "resistivity_times_mean_free_path_1e-16_ohm_m2": 14.1, "lowest_plasma_frequency_eV": 3.15, "highest_plasma_frequency_eV": 4.13, "resistivity_times_mean_free_path_along_best_axis_1e-16_ohm_m2": 11.8, "resistivity_times_mean_free_path_along_worst_axis_1e-16_ohm_m2": 23.0}, "structure": {"cell": {"a": 4.063, "c": 11.274}, "sites": [["Y", "2g", 0, 0.5, 0.2498], ["Pt", "1a", 0, 0, 0], ["Pt", "1b", 0.5, 0.5, 0], ["Pt", "2g", 0, 0.5, 0.6578], ["Ag", "1c", 0.5, 0.5, 0.5], ["Ge", "1d", 0, 0, 0.5], ["Ge", "2g", 0, 0.5, 0.8683]], "relaxed_in": "r²SCAN", "starting_structure": "a calculated one from the Alexandria database"}, "ground_state": {"method": "r²SCAN", "program": "dft", "energy_above_hull_meV_per_atom": 88, "magnetic_order": "none"}, "notes_on_the_results": {"notes": ["The plasma frequency is 4.13 eV in the ab plane and 3.15 along c, with a root mean square of 3.83. On their own k-mesh, these sums have 0.76 states per eV and atom at the Fermi level.", "The resistivity times λ is 11.8 × 10⁻¹⁶ Ω m² in the ab plane and 23.0 along c, with a harmonic mean of 14.1."]}, "run_times": {"this_property": ["r²SCAN single point with band energies (10 atoms, 256 k-points, bands at 50 k-points): 42 s on 4 vCPUs (Intel Xeon).", "r²SCAN single point with band energies, 6 runs (10 atoms, 256 k-points): from 18 s (bands at 288 k-points) to 57 s (bands at 693 k-points) on 16 vCPUs, summing to 3.3 min.", "BoltzTraP2, band interpolation and Boltzmann transport, 4 runs (10 atoms, 8 bands): from 5 s (50 irreducible k-points) to 11 s (693 irreducible k-points) on 4 vCPUs (AMD EPYC), summing to 30 s.", "Together these used 57 vCPU-minutes."]}}